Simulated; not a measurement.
{"formula": "CsPb3Br7", "space_group": "C2/m", "property": "Bader charges", "method": {"name": "r²SCAN+rVV10, with Bader's analysis of the density", "program": "our DFT code", "known_error": "In our tests on over 100 crystals, our DFT code's and VASP's mean charges of an element differed by 0.01 e in the median, and by about 0.3 e at most, in perchlorates, where our DFT code's match a calculation with all the electrons."}, "notes": ["Sites are numbered by element in the order of the structure's list, and are given only where an element's atoms differ by 0.05 e or more.", "A Bader charge is not an oxidation state: in a salt it's usually smaller, and in an alloy it also counts how the atoms share the space.", "Our own script averages the atoms' charges, and gives any maximum of the density on a bond between two like atoms of a non-metal or metalloid to those atoms.", "The values leave out spin–orbit coupling.", "The remaining notes are on the crystal's structure and ground state.", "Without spin–orbit coupling, the gap in r²SCAN+rVV10 of a halide of Tl or Pb is typically about 10% too narrow.", "With spin–orbit coupling a gap in r²SCAN+rVV10 is usually too narrow, so it needn't be nearer the real one than the gap without."], "values": {"mean_charges_e": {"Cs": 0.85, "Pb": 1.21, "Br": -0.64}, "charges_of_unlike_sites_e": {"Br1": -0.68, "Br2": -0.62, "Br3": -0.64}, "mean_basin_volumes_Å3": {"Cs": 39.0, "Pb": 25.2, "Br": 37.3}}, "structure": {"cell": {"a": 9.438, "b": 11.027, "c": 7.437, "beta": 104.06}, "sites": [["Cs", "2a", 0, 0, 0], ["Pb", "2b", 0, 0.5, 0], ["Pb", "4h", 0, 0.2728, 0.5], ["Br", "2c", 0, 0, 0.5], ["Br", "4i", 0.3453, 0, 0.3062], ["Br", "8j", 0.1847, 0.2985, 0.2178]], "relaxed_in": "r²SCAN+rVV10", "starting_structure": "a calculated one from the Alexandria database"}, "ground_state": {"method": "r²SCAN+rVV10", "program": "our DFT code", "energy_above_hull_meV_per_atom": 44, "magnetic_order": "none"}, "run_times": {"this_property": ["Our DFT code, r²SCAN+rVV10 single point with Bader charges (11 atoms, 5×5×5 k-mesh): 10 s on 16 vCPUs (Intel Xeon)."]}}